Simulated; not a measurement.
{"material": "amorphous Ge₄₀Zn₃₇B₂₃ oxide", "family": "silicate glasses and oxynitrides", "design": {"base": "B", "second": "Ge", "second_percent": 40, "third": "Zn", "third_percent": 37, "fourth": null, "fourth_percent": 0, "nitrogen": 0}, "nominal_atomic_percent": {"B": 9.15, "Ge": 15.9, "O": 60.24, "Zn": 14.71}, "method": "One cell of this glass, which learned potentials quenched from the melt and DFT then relaxed. One cell's values scatter about the glass's. Springs kept the hot anions from pairing. So fast a quench leaves more disorder than a real glass has, and the composition may really crystallise or unmix. VASP then calculated the cells in r²SCAN+rVV10 at one k-point, without spin. A cell counts as relaxed if no force is over 0.15 eV/Å. A learned potential proposes how the ions follow a strain or a field, and directions in which it slides are pinned. That can leave one cell's modulus a fifth too high. The moduli are Voigt's averages, an upper bound. Neighbours are counted within 1.32 times the cation's usual distance to its three nearest anions, and their means are over the cations. The mean bond length averages each kind of bond's median. The formation energy is from the elements' crystals and molecules, whose runs had their own cutoff and k-meshes, with no correction. The electrons' responses are plain r²SCAN's. The spectrum is of independent electrons on a finer mesh, with the empty bands raised by HSE06's shift. Tauc's line is fitted where α is 30,000 to 200,000 per cm, and no gap is given where it ends well below the cells' lowest transitions. The index is at 633 nm, from ε∞ in a finite field, with that spectrum's dispersion.", "check_against_measurements": {"summary": "Against measurements on dense films and bulk glasses of oxides and oxynitrides, this method's mean error, and its root-mean-square error in a change, were: density 1% low and 5% (45 cases); Young's modulus 18% low and 21% (29 cases); index 1% high and 3% (34 cases); dielectric constant κ 3% low and 37% (76 cases); Tauc gap 13% low and 23% (31 cases, and 1 with no value). Over amorphous materials of all sorts, they were 1% high and 2% for 50 bond lengths, and 1% high and 13% for 53 coordination numbers. No formation energy or thermal conductivity was compared.", "properties": {"density": {"bar": "met", "least_change_taken_as_resolved": "12%"}, "Young's modulus": {"bar": "missed, with an error in a change of 21% (23% among films), against a bar of 11% and 64% for predicting no change", "least_change_taken_as_resolved": "26%"}, "refractive index": {"bar": "missed, with an error in a change of 4.1% among films, against a bar of 3.5% and 19% for predicting no change", "least_change_taken_as_resolved": "7%"}, "dielectric constant κ": {"bar": "missed, with an error in a change of 37% (45% among films), against a bar of 15% and 90% for predicting no change", "least_change_taken_as_resolved": "57%"}, "Tauc gap": {"bar": "missed, with an error in a change of 23%, against a bar of 9% and 39% for predicting no change", "least_change_taken_as_resolved": "26%"}, "mean bond length": {"bar": "missed, with an error in a change of 2.7% among films, against a bar of 2% and 22% for predicting no change", "least_change_taken_as_resolved": "4%"}, "mean coordination number": {"bar": "missed, with an error in a change of 13% (15% among films), against a bar of 10% and 69% for predicting no change", "least_change_taken_as_resolved": "17%"}}}, "atoms_in_the_cell": {"B": 10, "Ge": 16, "O": 62, "Zn": 15}, "density_g_per_cm3": 4.205, "youngs_modulus_gpa": 62.99, "mean_coordination": 4.098, "mean_bond_length_angstrom": 1.785, "formation_energy_ev_per_atom": -1.874, "bulk_modulus_gpa": 67.835, "shear_modulus_gpa": 23.412, "failures": [], "structure_from_the_learned_potential": {"cubic_cell_side_angstrom": 10.989, "positions_angstrom": {"B": [[2.598, 10.688, 9.344], [7.723, 1.564, 5.957], [5.021, 3.439, 4.271], [9.562, 6.839, 7.861], [8.589, 2.169, 9.997], [5.741, 2.165, 0.517], [1.559, 4.152, 9.3], [7.219, 4.532, 3.756], [8.835, 0.119, 10.597], [6.471, 7.318, 0.601]], "Ge": [[0.785, 7.783, 0.729], [10.185, 5.465, 1.934], [2.541, 9.835, 2.784], [1.28, 1.524, 3.204], [7.367, 9.97, 4.775], [10.677, 10.188, 4.07], [3.647, 5.847, 4.182], [4.648, 8.833, 4.993], [3.81, 7.051, 1.198], [0.916, 4.342, 4.16], [7.38, 0.405, 1.938], [3.733, 9.147, 7.925], [7.005, 8.878, 7.926], [8.262, 3.268, 1.427], [4.966, 1.095, 5.843], [2.4, 6.788, 9.46]], "O": [[6.473, 1.655, 6.627], [4.138, 4.299, 4.847], [0.237, 9.863, 5.689], [3.361, 6.074, 10.783], [0.892, 1.573, 6.831], [7.488, 7.656, 1.338], [3.487, 7.432, 8.279], [9.095, 9.392, 3.957], [4.897, 2.097, 4.41], [3.749, 10.03, 9.75], [9.791, 6.623, 3.178], [1.33, 5.49, 8.988], [3.279, 10.667, 1.434], [9.15, 4.758, 0.668], [0.504, 3.42, 9.756], [6.256, 6.328, 10.73], [7.978, 0.959, 9.852], [5.471, 10.539, 5.18], [9.55, 6.908, 6.483], [2.352, 0.264, 3.93], [4.519, 2.5, 0.007], [5.906, 0.835, 0.95], [8.09, 1.861, 2.524], [4.17, 5.968, 2.505], [5.164, 8.136, 0.857], [8.038, 0.637, 5.045], [8.235, 4.383, 2.863], [1.319, 1.701, 1.467], [9.042, 5.827, 8.628], [0.782, 9.432, 2.881], [6.821, 10.218, 3.036], [4.463, 6.945, 5.264], [6.73, 7.174, 7.57], [0.525, 6.07, 0.923], [0.03, 4.105, 2.664], [10.222, 8.508, 0.809], [5.417, 9.618, 7.742], [8.546, 2.573, 6.349], [1.396, 8.068, 10.089], [3.603, 1.063, 6.864], [1.875, 2.881, 4.127], [10.076, 8.003, 8.406], [3.349, 9.229, 6.146], [8.002, 9.557, 6.574], [1.898, 5.805, 4.244], [8.595, 3.164, 9.121], [10.108, 10.895, 10.158], [2.368, 8.069, 1.572], [2.087, 0.855, 9.839], [2.783, 3.588, 9.026], [9.337, 2.308, 0.211], [6.044, 3.896, 3.487], [6.413, 8.376, 4.809], [2.162, 10.106, 8.161], [7.644, 9.092, 9.497], [5.962, 4.412, 8.43], [7.455, 5.29, 4.871], [10.705, 4.338, 5.417], [6.71, 3.129, 0.535], [3.796, 8.825, 3.466], [10.685, 0.948, 3.765], [8.423, 10.562, 0.81]], "Zn": [[3.009, 1.418, 0.559], [7.027, 5.932, 9.067], [9.395, 5.788, 4.97], [4.803, 10.018, 0.443], [0.242, 1.508, 10.68], [1.844, 10.936, 6.22], [9.881, 4.548, 9.786], [9.514, 8.867, 10.014], [4.625, 3.931, 9.613], [2.292, 2.079, 7.961], [6.416, 6.594, 5.799], [7.267, 3.298, 7.726], [9.915, 8.911, 6.672], [8.914, 8.252, 2.328], [10.45, 2.549, 6.238]]}}, "structure_relaxed_by_dft": {"cubic_cell_side_angstrom": 10.859, "positions_angstrom": {"B": [[2.526, 10.559, 9.318], [7.589, 1.646, 5.761], [4.953, 3.255, 4.131], [9.348, 6.735, 7.713], [8.396, 2.027, 9.692], [5.65, 2.289, 0.512], [1.486, 4.134, 9.202], [7.124, 4.409, 3.663], [8.437, 10.557, 9.962], [6.348, 7.031, 0.563]], "Ge": [[0.775, 7.877, 1.148], [10.076, 5.423, 2.011], [2.675, 9.697, 2.776], [1.252, 1.493, 3.177], [7.308, 9.902, 4.63], [10.596, 9.974, 3.956], [3.723, 5.719, 4.236], [4.709, 8.604, 5.019], [3.846, 6.917, 1.233], [0.955, 4.293, 4.263], [7.36, 0.396, 1.729], [3.739, 9.05, 7.961], [6.973, 9.046, 7.856], [8.244, 3.211, 1.309], [4.838, 1.036, 5.701], [2.21, 6.785, 9.499]], "O": [[6.321, 1.728, 6.418], [4.154, 4.124, 4.811], [0.315, 9.621, 5.561], [3.229, 5.954, 10.737], [0.826, 1.568, 6.879], [7.49, 7.18, 1.166], [3.399, 7.355, 8.365], [8.994, 9.237, 3.897], [4.719, 1.912, 4.189], [3.652, 9.874, 9.768], [9.594, 6.605, 3.204], [1.134, 5.488, 9.032], [3.388, 10.681, 1.532], [9.256, 4.626, 0.639], [0.462, 3.302, 9.539], [5.942, 6.029, 10.602], [7.768, 0.865, 9.386], [5.452, 10.348, 5.129], [8.986, 6.837, 6.367], [2.259, 0.171, 3.945], [4.41, 2.705, 0.126], [5.826, 0.939, 0.882], [8.117, 1.799, 2.401], [4.219, 5.836, 2.537], [5.211, 8.0, 0.845], [7.919, 0.719, 4.856], [8.139, 4.344, 2.746], [1.251, 1.689, 1.449], [8.836, 5.804, 8.567], [0.87, 9.164, 2.766], [6.806, 10.062, 2.863], [4.58, 6.766, 5.326], [6.566, 7.349, 7.649], [0.684, 6.137, 1.291], [0.01, 4.054, 2.804], [10.035, 8.466, 0.868], [5.384, 9.778, 7.917], [8.386, 2.664, 6.173], [1.237, 8.065, 10.208], [3.5, 1.036, 6.759], [1.844, 2.781, 4.204], [10.167, 7.77, 8.112], [3.446, 9.033, 6.19], [7.939, 9.608, 6.46], [1.969, 5.739, 4.31], [8.41, 3.111, 8.896], [9.902, 10.663, 9.795], [2.557, 8.107, 1.524], [2.037, 0.873, 9.786], [2.754, 3.702, 8.915], [9.131, 2.132, 0.045], [6.004, 3.678, 3.372], [6.485, 8.238, 4.732], [2.123, 9.972, 8.123], [7.975, 9.289, 9.259], [5.736, 4.461, 8.268], [7.324, 5.125, 4.809], [10.65, 4.374, 5.563], [6.668, 3.198, 0.464], [3.835, 8.623, 3.511], [10.527, 0.838, 3.631], [8.062, 10.268, 0.509]], "Zn": [[2.967, 1.539, 0.588], [6.873, 5.877, 8.931], [9.269, 5.632, 4.892], [4.842, 9.957, 0.494], [0.11, 1.347, 10.455], [1.754, 10.815, 6.237], [9.733, 4.437, 9.574], [10.13, 8.748, 9.754], [4.531, 4.339, 9.749], [2.313, 2.146, 7.895], [6.681, 6.578, 5.877], [6.992, 3.283, 7.594], [9.749, 8.784, 6.49], [8.586, 8.225, 2.207], [10.25, 2.555, 6.354]]}}, "run_times": ["melt and quench on the learned potential PET-MAD-S 1.6 (with VASP's single points, to correct its pressure), 5 runs (96 to 103 atoms): 4,909 to 8,941 s each on 4 vCPUs (AMD EPYC, Intel Xeon).", "r²SCAN+rVV10 relaxation in VASP, 6 runs (96 to 103 atoms): 582 to 2,426 s each on 16 vCPUs (AMD EPYC, Intel Xeon).", "r²SCAN response to a field in VASP, 4 runs (96 to 103 atoms): 2,448 to 2,994 s each on 16 vCPUs (AMD EPYC).", "r²SCAN+rVV10 force constants in VASP, 4 runs (96 to 103 atoms): 1,263 to 1,841 s each on 16 vCPUs (AMD EPYC).", "r²SCAN+rVV10 elastic constants in VASP, with no result: 3,491 s on 16 vCPUs (AMD EPYC).", "HSE06 levels in VASP, 4 runs (96 to 103 atoms): 240 to 437 s each on 16 vCPUs (AMD EPYC, Intel Xeon).", "r²SCAN optical spectrum in VASP, 4 runs (96 to 103 atoms): 709 to 1,954 s each on 16 vCPUs (AMD EPYC, Intel Xeon).", "melt and quench on the learned potential PET-MAD-S 1.6 (with VASP's single points, to correct its pressure) (98 atoms): 2,806 s on 16 vCPUs (AMD EPYC).", "r²SCAN+rVV10 elastic constants in VASP, 5 runs (96 to 103 atoms): 1,780 to 2,865 s each on 16 vCPUs (AMD EPYC, Intel Xeon)."]}